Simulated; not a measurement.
{"series": "Loss of a proton from Ru(III) with n × malonate, at a net charge of +3 − 2n", "what_changes": "the number of ligands, n", "about": "These values are gathered from the members' own records, and the series may have further members that aren't given here. A pair of members is compared in the methods that have both. The methods disagree on it if two put it in opposite orders, each by more than any stated margin, and it's otherwise too close to tell if one is within that margin. Signs are counted likewise. A percentage is null where the mean size is within the margin. Agreement between methods doesn't show that they're right.", "quantities": [{"quantity": "pKa, with 12 outer waters", "methods_and_checks": ["Single points in def2-TZVPD and SMD water, with any CCSD(T) in a local approximation (DLPNO) and near its basis limit, on B3LYP-D4's structures and vibrations of the lowest forms that a learned potential proposed, at 25 °C. Any CCSD(T) has ωB97M-V's outer waters. All methods share their arrangements, which scatter by about 6 kJ/mol a solute, so small differences between members may be chance. Against 183 pKa values of complexes and oxoacids that were measured, or follow from measured constants, ωB97M-V's values with 12 outer waters were 1.6 powers of ten off on average (26% of their mean size), with a mean error of −0.3. The other methods' average misses were: PBE0-D3(BJ) 2.2, r²SCAN-D4 2.6, CCSD(T) 2.1 (on 81). Between like-charged cases that differ only in the ion or the ligand, the 1548 changes were off by 55% of their measured mean size, and 90% of the 1221 of a power of ten or more had the right sign. Within one oxidation state, the 563 changes were off by 80% of their measured mean size, and 85% of the 362 of a power of ten or more had the right sign. The check of ωB97M-V, whose marks were 2 powers of ten, 50% and 85%, was missed. "], "members": [{"member": "n = 1", "note": "[Ru(C₃H₂O₄)(H₂O)₄]⁺ ⇌ [Ru(C₃H₂O₄)(OH)(H₂O)₃] + H⁺.", "ωB97M-V": 4.7, "PBE0-D3(BJ)": 4.4, "r²SCAN-D4": 3.7}, {"member": "n = 2", "note": "[Ru(C₃H₂O₄)₂(H₂O)₂]⁻ ⇌ [Ru(C₃H₂O₄)₂(OH)(H₂O)]²⁻ + H⁺.", "ωB97M-V": 7.3, "PBE0-D3(BJ)": 7.3, "r²SCAN-D4": 6.2}], "agreement": {"margin": 0.5, "all methods": {"on_each_member's_sign": {"agree": 2, "disagree": 0}, "on_each_pair's_order": {"agree": 1, "disagree": 0}}, "PBE0-D3(BJ) against ωB97M-V": {"on_each_member's_sign": {"agree": 2, "disagree": 0}, "on_each_pair's_order": {"agree": 1, "disagree": 0}, "mean_difference": -0.15, "mean_absolute_difference_as_percent_of_the_mean_size": 2.5, "mean_absolute_difference_in_changes_between_members_as_percent_of_their_mean_size": 11.5}, "r²SCAN-D4 against ωB97M-V": {"on_each_member's_sign": {"agree": 2, "disagree": 0}, "on_each_pair's_order": {"agree": 1, "disagree": 0}, "mean_difference": -1.05, "mean_absolute_difference_as_percent_of_the_mean_size": 17.5, "mean_absolute_difference_in_changes_between_members_as_percent_of_their_mean_size": 3.8}}}, {"quantity": "pKa, with no outer waters", "methods_and_checks": ["Single points in def2-TZVPD and SMD water, with any CCSD(T) in a local approximation (DLPNO) and near its basis limit, on B3LYP-D4's structures and vibrations of the lowest forms that a learned potential proposed, at 25 °C. Each species' form was chosen by ωB97M-V, allowing for outer waters, and so needn't be its lowest without them, or in another method. Against 184 pKa values of complexes and oxoacids that were measured, or follow from measured constants, ωB97M-V's values with no outer waters were 3.7 powers of ten off on average (61% of their mean size), with a mean error of −1.6. The other methods' average misses were: PBE0-D3(BJ) 3.7, r²SCAN-D4 3.6, LC-ωPBE-D3(BJ) 3.8, CCSD(T) 4.3 (on 98). Between like-charged cases that differ only in the ion or the ligand, the 1583 changes were off by 91% of their measured mean size, and 87% of the 1256 of a power of ten or more had the right sign. Within one oxidation state, the 564 changes were off by 118% of their measured mean size, and 85% of the 363 of a power of ten or more had the right sign. The check of ωB97M-V, whose marks were 2 powers of ten, 50% and 85%, was missed. "], "members": [{"member": "n = 1", "note": "[Ru(C₃H₂O₄)(H₂O)₄]⁺ ⇌ [Ru(C₃H₂O₄)(OH)(H₂O)₃] + H⁺.", "ωB97M-V": -1.7, "PBE0-D3(BJ)": 0.7, "r²SCAN-D4": -1.2, "LC-ωPBE-D3(BJ)": 1.3}, {"member": "n = 2", "note": "[Ru(C₃H₂O₄)₂(H₂O)₂]⁻ ⇌ [Ru(C₃H₂O₄)₂(OH)(H₂O)]²⁻ + H⁺.", "ωB97M-V": 4.7, "PBE0-D3(BJ)": 7.3, "r²SCAN-D4": 5.4, "LC-ωPBE-D3(BJ)": 7.4}], "agreement": {"margin": 0.5, "all methods": {"on_each_member's_sign": {"agree": 1, "disagree": 1}, "on_each_pair's_order": {"agree": 1, "disagree": 0}}, "PBE0-D3(BJ) against ωB97M-V": {"on_each_member's_sign": {"agree": 1, "disagree": 1}, "on_each_pair's_order": {"agree": 1, "disagree": 0}, "mean_difference": 2.5, "mean_absolute_difference_as_percent_of_the_mean_size": 78.1, "mean_absolute_difference_in_changes_between_members_as_percent_of_their_mean_size": 3.1}, "r²SCAN-D4 against ωB97M-V": {"on_each_member's_sign": {"agree": 2, "disagree": 0}, "on_each_pair's_order": {"agree": 1, "disagree": 0}, "mean_difference": 0.6, "mean_absolute_difference_as_percent_of_the_mean_size": 18.8, "mean_absolute_difference_in_changes_between_members_as_percent_of_their_mean_size": 3.1}, "LC-ωPBE-D3(BJ) against ωB97M-V": {"on_each_member's_sign": {"agree": 1, "disagree": 1}, "on_each_pair's_order": {"agree": 1, "disagree": 0}, "mean_difference": 2.85, "mean_absolute_difference_as_percent_of_the_mean_size": 89.1, "mean_absolute_difference_in_changes_between_members_as_percent_of_their_mean_size": 4.7}}}]}